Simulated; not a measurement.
{"formula": "BiAlO4", "space_group": "Cmmm", "property": "orbital make-up of the electronic states", "method": {"name": "r²SCAN, with Löwdin's projections of the states", "program": "our DFT code", "known_error": "In our tests on 61 crystals, our DFT code and VASP agreed within 0.05 eV on a centre and 1 point on a share nine times in ten, but another choice of orbitals often changes a share by 10 to 60% of itself, and typically moves a centre by 0.1 eV, or by 0.3 for an early metal's d and 0.7 for a metal's p."}, "notes": ["Our DFT code projects the states on free atoms' orbitals, made orthogonal by Löwdin's method, and our own script averages over energy, so counts and shares are approximate.", "A shell's centre is the mean energy of the middle 80% of its filled states, over all its element's atoms, and its marks are the means around their 10% and 90% points. Its count includes its share of the bonds, so a formally empty shell has one too.", "What a shell has below the lowest energy that is counted, as in the 2s bands of N, O and F, is left out, so its count can be short.", "Energies are from the valence-band top, and states are counted down to −12 eV, or −17 for Bi 6s. A shell may have gaps between its marks, so its centre is a mean and needn't be a level. Weight in a distant band can pull a mark far out, and the centre too.", "The shares of the highest filled and the lowest empty state are means over any states that are degenerate with them. Those within 0.3 eV can differ, since a flatter band nearby can outweigh that state.", "The rest of the states lies in shells that aren't named, such as most elements' outer s, or in no orbital, as between the atoms.", "These states are calculated without spin–orbit coupling, which would split Bi 6p."], "caution": "The crystal's structure or ground state is in some doubt; see the notes after the results.", "structure": {"cell": {"a": 6.465, "b": 6.555, "c": 3.16}, "sites": [["Bi", "2a", 0, 0, 0], ["Al", "2c", 0.5, 0, 0.5], ["O", "4g", 0.3194, 0, 0], ["O", "4j", 0, 0.2118, 0.5]], "relaxed_in": "r²SCAN", "starting_structure": "a calculated one from the Alexandria database"}, "values": {"filled_shells": {"Bi 6s": {"electrons_per_atom": 1.0, "centre_eV": -9.49, "lower_mark_eV": -10.1, "upper_mark_eV": -6.8}, "Bi 6p": {"electrons_per_atom": 1.1, "centre_eV": -4.69, "lower_mark_eV": -6.2, "upper_mark_eV": -2.6}, "Al 3p": {"electrons_per_atom": 0.7, "centre_eV": -3.83, "lower_mark_eV": -5.9, "upper_mark_eV": -2.3}, "O 2p": {"electrons_per_atom": 5.0, "centre_eV": -2.73, "lower_mark_eV": -6.0, "upper_mark_eV": -0.8}}, "shares_within_0.3_eV_of_the_valence_band_top_percent": {"O 2p": 98, "Bi 6p": 1, "the rest": 1}, "shares_within_0.3_eV_of_the_conduction_band_bottom_percent": {"O 2p": 39, "Bi 6s": 34, "the rest": 26}, "shares_of_the_highest_filled_state_percent": {"O 2p": 100}, "shares_of_the_lowest_empty_state_percent": {"Bi 6s": 37, "O 2p": 33, "the rest": 31}}, "ground_state": {"method": "r²SCAN", "program": "our DFT code", "energy_above_hull_meV_per_atom": 104, "magnetic_order": "none"}, "notes_on_the_results": {"notes": ["The remaining notes are on the crystal's structure and ground state.", "In r²SCAN, a gap as narrow as this crystal's is often half the real one, or less."]}, "run_times": {"this_property": ["Our DFT code, r²SCAN single point with density of states (6 atoms, 441 k-points, 2,592-point k-mesh for the density of states): 20 s on 4 vCPUs (AMD EPYC)."]}}